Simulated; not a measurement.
{"formula": "Fe2Ge", "space_group": "P-3m1", "property": "orbital make-up of the electronic states", "method": {"name": "r²SCAN, with Löwdin's projections of the states", "program": "our DFT code", "known_error": "In our tests on 61 crystals, our DFT code and VASP agreed within 0.05 eV on a centre and 1 point on a share nine times in ten, but another choice of orbitals often changes a share by 10 to 60% of itself, and typically moves a centre by 0.1 eV, or by 0.3 for an early metal's d and 0.7 for a metal's p."}, "notes": ["Our DFT code projects the states on free atoms' orbitals, made orthogonal by Löwdin's method, and our own script averages over energy, so counts and shares are approximate.", "A shell's centre is the mean energy of the middle 80% of its filled states, over all its element's atoms, and its marks are the means around their 10% and 90% points. Its count includes its share of the bonds, so a formally empty shell has one too.", "Energies are from the Fermi level, and states are counted down to −12 eV, or −17 for Ge 4s and Ge 4p. A shell may have gaps between its marks, so its centre is a mean and needn't be a level. Weight in a distant band can pull a mark far out, and the centre too.", "Densities of states are of both spins, and are converged to about 5%, except beside narrow peaks and in dips. Those at the Fermi level are averaged over about 0.1 eV, so beside a steep edge they take in its tail.", "The rest of the states lies in shells that aren't named, such as most elements' outer s, or in no orbital, as between the atoms. Most metals' empty p shells aren't projected on, so their neighbours' counts and shares take in part of that weight.", "The remaining notes are on the crystal's structure and ground state.", "r²SCAN puts the magnetic metals Cr, Fe and Co too low in energy beside many of their compounds, so one that has been made can seem unstable, most of all where that element is among its competing phases.", "r²SCAN can give a metal moments that are too large, or that the real one lacks, and can choose the wrong order."], "caution": "The crystal's structure or ground state is in some doubt; see the notes after the results.", "structure": {"cell": {"a": 4.109, "c": 5.051}, "sites": [["Fe", "1a", 0, 0, 0], ["Fe", "1b", 0, 0, 0.5], ["Fe", "2d", "1/3", "2/3", 0.2033], ["Ge", "2d", "1/3", "2/3", 0.7131]], "relaxed_in": "r²SCAN", "starting_structure": "a calculated one from the Alexandria database"}, "values": {"filled_shells": {"Fe 3d": {"electrons_per_atom": 6.8, "centre_eV": -2.66, "lower_mark_eV": -4.9, "upper_mark_eV": -0.7}, "Ge 4s": {"electrons_per_atom": 1.5, "centre_eV": -10.01, "lower_mark_eV": -11.9, "upper_mark_eV": -4.9}, "Ge 4p": {"electrons_per_atom": 3.2, "centre_eV": -4.6, "lower_mark_eV": -7.4, "upper_mark_eV": -1.6}}, "states_at_the_fermi_level_per_eV_per_atom": 0.6, "mean_states_per_eV_per_atom_in_ranges_from_the_fermi_level": {"−1.5 to 0 eV": 0.78, "−0.3 to 0 eV": 0.74, "0 to 0.3 eV": 0.5, "0 to 1.5 eV": 0.67}, "shares_at_the_fermi_level_percent": {"Fe 3d": 78, "Ge 4p": 11, "Ge 4s": 3, "the rest": 8}, "states_at_the_fermi_level_per_eV_per_atom_of_its_element": {"Fe 3d": 0.7, "Ge 4s": 0.051, "Ge 4p": 0.2}}, "ground_state": {"method": "r²SCAN", "program": "our DFT code", "energy_above_hull_meV_per_atom": 107, "magnetic_order": "ferromagnetic"}, "notes_on_the_results": {"notes": ["Within 1.5 eV of the Fermi level the density of states, per eV and atom and averaged over about 0.1 eV, is highest (1.11) at −1.40 eV. Within 1.5 eV of the Fermi level it is lowest (0.37) at −1.05 eV.", "The remaining notes are on the crystal's structure and ground state.", "Another structure of this formula, one built by analogy with a form of Ni₂Ge, in space group Pnma, lies 25 meV per atom below the crystal."]}, "run_times": {"this_property": ["Our DFT code, r²SCAN single point with density of states (6 atoms, 700 k-points, 4,212-point k-mesh for the density of states, spin-polarised): 26 s on 16 vCPUs (AMD EPYC)."]}}